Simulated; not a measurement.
{"formula": "Rb3PuNb2O8", "space_group": "P-3m1", "property": "magnetic ordering temperature, exchange couplings and magnons", "method": {"name": "r²SCAN+U (U = 1 eV on Pu) fit to collinear orders' energies, with a classical Monte Carlo", "program": "The DFT code and UppASD 6.0.2", "known_error": "Our tests had too few crystals with such spins to give its error."}, "notes": ["These values belong to the calculated collinear order, which may well not be the real one, and another order would have others.", "The couplings are from the energies of collinear orders, with the relaxed crystal held. 6 runs were made, in cells of up to 28 atoms. The k-meshes have 18 to 36 points. The order's distortion, which is averaged out of the structure, is left out of these runs too. It lowers the calculated order, so the model can understate that order's stability and its ordering temperature.", "The Curie–Weiss temperature is much rougher than an ordering temperature, and can have the wrong sign where couplings compete.", "With the same couplings, quantum spins S would have mean-field and Curie–Weiss temperatures (S + 1)/S times as large as these classical ones.", "With a U the couplings and magnons may still be too strong. Classical spins order too low, which can hide that in the temperature.", "The remaining notes are on the crystal's structure and ground state.", "With spin–orbit coupling a gap in r²SCAN+U is usually too narrow, so it needn't be nearer the real one than the gap without.", "r²SCAN+U can choose the wrong magnetic order, or give one to a crystal that really has none."], "caution": "Some of these results are doubtful; see the notes after them.", "values": {"neel_temperature_K": null}, "structure": {"cell": {"a": 6.263, "c": 7.972}, "sites": [["Rb", "1a", 0, 0, 0], ["Rb", "2d", "1/3", "2/3", 0.3225], ["Pu", "1b", 0, 0, 0.5], ["Nb", "2d", "1/3", "2/3", 0.766], ["O", "2d", "1/3", "2/3", 0.9904], ["O", "6i", 0.1722, 0.8278, 0.6806]], "relaxed_in": "r²SCAN+U (U = 1 eV on Pu)", "starting_structure": "a calculated one from the Alexandria database"}, "ground_state": {"method": "r²SCAN+U", "program": "dft", "energy_above_hull_meV_per_atom": 0, "magnetic_order": "antiferromagnetic", "kind_of_order_is_decided_in_this_method": false}, "notes_on_the_results": {"notes": ["Because of the f moments of Pu, none of the figures below is given as a value.", "They are fitted to E = −Σ J e·e over pairs of unit vectors, so a positive J favours parallel spins. There are 2 couplings, out to 8.0 Å, which take in those of longer bonds. Of the couplings, 1 is too small to tell from none, and taken as none. The fit misses the energies by 0.00 meV per spin, where those energies span 0.39 meV per spin. The spins are Pu 5.0 μB, by the orders' net moments. Spin–orbit coupling is left out, and the functional describes the f moments of Pu badly, so what follows may be far from the truth.", "The chief couplings in meV, each with the first atom's number of such neighbours and how their spins lie: Pu–Pu −0.10 (6 at 6.26 Å, 67% opposed).", "All of one atom's couplings add up to: Pu +0.20 meV. In such a sum each counts as positive where it favours this order. In the model, parallel spins lie 0.39 meV per spin above this order, with the structure held.", "Cooled in UppASD, the model ends in a spiral or canted state, 0.05 meV per spin below this order. That gain is 33.3% of the cooled state's energy. In that state the Pu–Pu pairs at 6.26 Å that are parallel in this order have a mean cosine of −0.50, and the Pu–Pu pairs at 6.26 Å that are opposed in this order have a mean cosine of −0.50.", "In a classical Monte Carlo (UppASD) the cooled state orders at 0.35 K, against 1.1 K in mean field. That state isn't the collinear order that was calculated. In one direction its order has next to no stiffness, since its layers or chains are hardly coupled or since couplings cancel, and a lone layer or chain of such spins never quite orders. So the Monte Carlo's figure is only an estimate: the temperature at which the order spreads across the finite sample that was simulated, or across one of its layers. Whether and where the real crystal orders would depend on its anisotropy and on quantum fluctuations, which are left out. The Curie–Weiss temperature is −2.3 K for these classical spins.", "The remaining notes are on the crystal's structure and ground state.", "The ground state's moments on plutonium are the spins alone, without the orbital moments that spin–orbit coupling brings. The real moments on plutonium, and their order, may be quite different, or they may vanish.", "The magnetic order is undecided, since the lowest states are too close to rank with confidence.", "The gap depends on the order: in r²SCAN+U and on the same k-points, another state, with a net moment of 5.0 μB per formula unit, has a gap that is 0.13 eV narrower.", "An order of the f orbitals strains the crystal by up to 0.4% and shifts atoms by up to 0.02 Å, which is averaged out in the structure that is given."]}, "run_times": {"this_property": ["r²SCAN+U single point, 6 runs (28 atoms, spin-polarised): from 17 s (18 k-points) to 54 s (24 k-points) on 16 vCPUs, summing to 3.9 min.", "UppASD, classical Heisenberg Monte Carlo temperature scan with the model's ground state (2 spins and 6 couplings per cell, supercells of some thousands of spins): 49 s on 16 vCPUs (Intel Xeon).", "Together these used 75 vCPU-minutes."]}}